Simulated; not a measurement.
{"formula": "HfTiMo4", "space_group": "F-43m", "property": "orbital make-up of the electronic states", "method": {"name": "r²SCAN, with Löwdin's projections of the states", "program": "our DFT code", "known_error": "In our tests on 61 crystals, our DFT code and VASP agreed within 0.05 eV on a centre and 1 point on a share nine times in ten, but another choice of orbitals often changes a share by 10 to 60% of itself, and typically moves a centre by 0.1 eV, or by 0.3 for an early metal's d and 0.7 for a metal's p."}, "notes": ["Our DFT code projects the states on free atoms' orbitals, made orthogonal by Löwdin's method, and our own script averages over energy, so counts and shares are approximate.", "A shell's centre is the mean energy of the middle 80% of its filled states, over all its element's atoms, and its marks are the means around their 10% and 90% points. Its count includes its share of the bonds, so a formally empty shell has one too.", "Energies are from the Fermi level, and states are counted down to −17 eV. A shell may have gaps between its marks, so its centre is a mean and needn't be a level. Weight in a distant band can pull a mark far out, and the centre too.", "Densities of states are of both spins, and are converged to about 5%, except beside narrow peaks and in dips. Those at the Fermi level are averaged over about 0.1 eV, so beside a steep edge they take in its tail.", "The rest of the states lies in shells that aren't named, such as most elements' outer s, or in no orbital, as between the atoms. Most metals' empty p shells aren't projected on, so their neighbours' counts and shares take in part of that weight.", "These states are calculated without spin–orbit coupling, which would split Hf 5d."], "structure": {"cell": {"a": 7.472}, "sites": [["Hf", "4a", 0, 0, 0], ["Ti", "4c", 0.25, 0.25, 0.25], ["Mo", "16e", 0.6249, 0.6249, 0.6249]], "relaxed_in": "r²SCAN", "starting_structure": "a calculated one from the Alexandria database"}, "values": {"filled_shells": {"Hf 5d": {"electrons_per_atom": 2.9, "centre_eV": -1.76, "lower_mark_eV": -3.8, "upper_mark_eV": -0.5}, "Ti 3d": {"electrons_per_atom": 2.7, "centre_eV": -1.32, "lower_mark_eV": -3.3, "upper_mark_eV": -0.4}, "Mo 4d": {"electrons_per_atom": 5.3, "centre_eV": -2.41, "lower_mark_eV": -4.2, "upper_mark_eV": -0.8}}, "states_at_the_fermi_level_per_eV_per_atom": 0.5, "mean_states_per_eV_per_atom_in_ranges_from_the_fermi_level": {"−1.5 to 0 eV": 1.15, "−0.3 to 0 eV": 0.53, "0 to 0.3 eV": 0.5, "0 to 1.5 eV": 0.94}, "shares_at_the_fermi_level_percent": {"Mo 4d": 53, "Ti 3d": 20, "Hf 5d": 13, "the rest": 14}, "states_at_the_fermi_level_per_eV_per_atom_of_its_element": {"Hf 5d": 0.38, "Ti 3d": 0.59, "Mo 4d": 0.4}}, "ground_state": {"method": "r²SCAN", "program": "our DFT code", "energy_above_hull_meV_per_atom": 80, "magnetic_order": "none"}, "notes_on_the_results": {"notes": ["Within 1.5 eV of the Fermi level the density of states, per eV and atom and averaged over about 0.1 eV, is highest (1.65) at −0.95 eV. It stays above half of that from −2.78 to −0.53 eV, which reaches beyond those 1.5 eV. Within 1.5 eV of the Fermi level it is lowest (0.50) at the Fermi level."]}, "run_times": {"this_property": ["Our DFT code, r²SCAN single point with density of states (6 atoms, 8×8×8 k-mesh, 15×15×15 k-mesh for the density of states): 50 s on 4 vCPUs (Intel Xeon)."]}}